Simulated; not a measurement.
{"material": "KTaO₃/PbTiO₃ on SrTiO₃(001)", "family": "junctions of perovskite oxides", "design": {"substrate": "SrTiO3", "face": "001", "first": "KTaO3", "second": "PbTiO3"}, "junction": "KTaO₃/PbTiO₃ on SrTiO₃(001)", "structure": "perovskite", "substrate": "SrTiO₃", "face": "(001)", "method": {"program": "dft", "version": "0.2.0 for most permittivities and relaxations of superlattices", "settings": "PAW at 520 eV. Each layer is relaxed in r²SCAN as a strained bulk crystal. Its band edges are those of a dielectric-dependent hybrid, which is PBE0 with its share of exact exchange set once to the inverse of the layer's electronic permittivity in r²SCAN. r²SCAN adds the shifts from a finer k-mesh and from spin–orbit coupling. The potentials at the atoms of an r²SCAN superlattice line up the two layers, whose middles are held while the interfaces relax, and the barriers are the mean of its two interfaces'."}, "check_against_measurements": {"summary": "The barrier for holes was compared with five measured junctions (Schafranek et al., 2011; Treske et al., 2015; Baniecki et al., 2017; Kim et al., 2019; Hoffmann et al., 2026), which are too few for a verdict. Two of the five are photoemission values that their authors think 0.3 and 0.4 eV too small, and two more junctions were left out since laboratories disagree. Its mean error was 0.58 eV in a value, more than the measured values' mean size of 0.34 eV, and 0.43 eV in a change between two junctions, which beats predicting no change (0.73 eV) only through one of the five. Two barriers calculated as 1.1 eV were measured as 0.16 and 0.30 eV, and one calculated as −0.54 eV as 0.15 eV. HSE06, which hadn't been chosen beforehand, did better on the same five, with 0.37 eV in a value and 0.16 eV in a change. The barrier for electrons did worse than predicting no change, with a mean error of 1.2 eV on six junctions, whose values were derived from valence offsets and gaps, or from tunnelling fits that their authors call underestimates (Kim et al., 2017 and 2019; Cho et al., 2021). Alloys and the gaps are unchecked.", "properties": {"barrier for holes": {"bar": "missed, with too few cases, an error in a change of 0.43 eV, against a bar of 0.35 and 0.73 for predicting no change, and an error in a value of 0.58 eV, against a bar of 0.17", "least_change_taken_as_resolved": "0.75 eV"}}, "failed": {"barrier for electrons": "an error in a change of 0.83 eV, against a bar of 0.13 and 0.27 for predicting no change"}}, "warnings": "An alloy is one small ordered cell, the interfaces are undoped, and the atoms don't vibrate. Whether a layer could be grown, or would relax its strain, separate or take another structure, is untested. Each bulk layer keeps a centre of inversion, so a ferroelectric is calculated unpolarised. The superlattice's free planes can polarise. In five junctions with a titanate, barring their moves in the plane changed the r²SCAN line-up by up to 0.05 eV. Relaxed in the DFT code's r²SCAN, eleven alloys' lattice constants lay from 0.1% below to 0.8% above the interpolated ones, so an alloy's strains can be out by that much. Two B cations in equal amounts are in rock-salt order, whose gap may be far from a random alloy's. The layers share an AO plane at one interface and a BO₂ plane at the other, and the barriers are the mean of the two. Those planes leave no charge even where the cations' valences differ, so any electron gas is left out.", "definitions": "The barrier for electrons is the second layer's conduction edge less the first's, and that for holes is the first's valence edge less the second's. Of the four methods, the last is the result, and the only one that the check against measurements speaks of. The substrate only sets the lattice in the plane. Strain is positive under tension, against a lattice that in an alloy is interpolated linearly between calculated ones.", "barriers_from_the_first_layer_into_the_second_eV": {"r²SCAN": {"electrons": -0.126, "holes": -0.745}, "HSE06": {"electrons": 0.037, "holes": -1.057}, "dielectric-dependent hybrid": {"electrons": -0.241, "holes": -1.317}, "that hybrid with spin–orbit coupling": {"electrons": -0.133, "holes": -1.311}}, "calculated_alignment": "straddling (type I)", "layers": [{"material": "KTaO₃", "is_an_ordered_model_of_an_alloy": false, "strains_along_the_cell_vectors_in_the_plane_percent": [-2.11, -2.11], "principal_strains_in_the_plane_percent": [-2.11, -2.11], "strain_along_the_growth_percent": 0.8, "mean_bonds_A": {"Ta–O": 1.972}, "mean_B_O_B_angles_degrees": {"in the plane": 179.8, "across the plane": 180.0}, "electronic_permittivity_r2scan": 4.86, "share_of_exact_exchange": 0.206, "orbitals_of_the_edges_r2scan": {"valence": {"O 2p": 0.999}, "conduction": {"Ta 5d": 1.0}}, "gap_eV": {"r²SCAN": 2.68, "HSE06": 3.64, "dielectric-dependent hybrid": 3.999, "that hybrid with spin–orbit coupling": 3.854}, "structure_before_relaxing_A": {"symbols": ["O", "O", "O", "O", "O", "O", "O", "O", "O", "O", "O", "O", "Ta", "Ta", "Ta", "Ta", "K", "K", "K", "K"], "cell": [[5.524, 0.0, 0.0], [0.0, 5.524, 0.0], [0.0, 0.0, 8.082705]], "positions": [[1.2429, 1.5191, -0.202078], [4.0049, 1.2429, 0.202078], [1.5191, 4.2811, -0.202078], [4.2811, 4.0049, 0.202078], [0.276186, 0.0, 2.020676], [2.485814, 2.762, 2.020676], [1.2429, 1.5191, 4.24343], [4.0049, 1.2429, 3.839274], [1.5191, 4.2811, 4.24343], [4.2811, 4.0049, 3.839274], [-0.276186, 0.0, 6.062029], [3.038186, 2.762, 6.062029], [0.0, 0.0, 0.0], [2.762, 2.762, 0.0], [0.0, 0.0, 4.041352], [2.762, 2.762, 4.041352], [2.762, 0.0, 2.020676], [0.0, 2.762, 2.020676], [2.762, 0.0, 6.062029], [0.0, 2.762, 6.062029]]}, "structure_after_relaxing_A": {"symbols": ["O", "O", "O", "O", "O", "O", "O", "O", "O", "O", "O", "O", "Ta", "Ta", "Ta", "Ta", "K", "K", "K", "K"], "cell": [[5.524, 0.0, 0.0], [0.0, 5.524, 0.0], [0.0, 0.0, 8.043456]], "positions": [[1.378832, 1.383162, 8.042561], [4.140832, 1.378838, 0.000896], [1.383168, 4.145162, 8.042561], [4.145168, 4.140838, 0.000896], [0.00083, 0.000186, 2.010864], [2.76117, 2.762186, 2.010864], [1.378832, 1.383162, 4.022624], [4.140832, 1.378838, 4.020832], [1.383168, 4.145162, 4.022624], [4.145168, 4.140838, 4.020832], [5.52317, -0.000186, 6.032592], [2.76283, 2.761814, 6.032592], [0.0, 0.0, -0.0], [2.762, 2.762, -0.0], [0.0, 0.0, 4.021728], [2.762, 2.762, 4.021728], [2.761977, -3e-06, 2.010864], [2.3e-05, 2.761997, 2.010864], [2.762023, 3e-06, 6.032592], [-2.3e-05, 2.762003, 6.032592]]}}, {"material": "PbTiO₃", "is_an_ordered_model_of_an_alloy": false, "strains_along_the_cell_vectors_in_the_plane_percent": [-0.72, -0.72], "principal_strains_in_the_plane_percent": [-0.72, -0.72], "strain_along_the_growth_percent": 0.75, "mean_bonds_A": {"Ti–O": 1.966}, "mean_B_O_B_angles_degrees": {"in the plane": 171.3, "across the plane": 179.8}, "electronic_permittivity_r2scan": 7.59, "share_of_exact_exchange": 0.132, "orbitals_of_the_edges_r2scan": {"valence": {"O 2p": 0.729, "Pb 6s": 0.269}, "conduction": {"Ti 3d": 0.999}}, "gap_eV": {"r²SCAN": 1.809, "HSE06": 2.621, "dielectric-dependent hybrid": 2.442, "that hybrid with spin–orbit coupling": 2.41}, "structure_before_relaxing_A": {"symbols": ["O", "O", "O", "O", "O", "O", "O", "O", "O", "O", "O", "O", "Ti", "Ti", "Ti", "Ti", "Pb", "Pb", "Pb", "Pb"], "cell": [[5.524, 0.0, 0.0], [0.0, 5.524, 0.0], [0.0, 0.0, 7.903139]], "positions": [[1.2429, 1.5191, -0.197571], [4.0049, 1.2429, 0.197571], [1.5191, 4.2811, -0.197571], [4.2811, 4.0049, 0.197571], [0.276211, 0.0, 1.975785], [2.485789, 2.762, 1.975785], [1.5191, 1.2429, 4.14914], [4.2811, 1.5191, 3.753999], [1.2429, 4.0049, 4.14914], [4.0049, 4.2811, 3.753999], [-0.276211, 0.0, 5.927354], [3.038211, 2.762, 5.927354], [0.0, 0.0, 0.0], [2.762, 2.762, 0.0], [0.0, 0.0, 3.951569], [2.762, 2.762, 3.951569], [2.762, 0.0, 1.975785], [0.0, 2.762, 1.975785], [2.762, 0.0, 5.927354], [0.0, 2.762, 5.927354]]}, "structure_after_relaxing_A": {"symbols": ["O", "O", "O", "O", "O", "O", "O", "O", "O", "O", "O", "O", "Ti", "Ti", "Ti", "Ti", "Pb", "Pb", "Pb", "Pb"], "cell": [[5.524, 0.0, 0.0], [0.0, 5.524, 0.0], [0.0, -0.000672, 7.927784]], "positions": [[1.275947, 1.485381, 7.925175], [4.037947, 1.275946, 0.002609], [1.486053, 4.247381, 7.925175], [4.248053, 4.037946, 0.002609], [0.004009, -0.000168, 1.981946], [2.757991, 2.761832, 1.981946], [1.486053, 1.27561, 3.966501], [4.248053, 1.485717, 3.961283], [1.275947, 4.03761, 3.966501], [4.037947, 4.247717, 3.961283], [5.519991, -0.000504, 5.945838], [2.766009, 2.761496, 5.945838], [-0.0, -0.0, -0.0], [2.762, 2.762, -0.0], [0.0, -0.000336, 3.963892], [2.762, 2.761664, 3.963892], [2.761705, -0.000168, 1.981946], [0.000295, 2.761832, 1.981946], [2.762295, -0.000504, 5.945838], [-0.000295, 2.761496, 5.945838]]}}], "superlattice": {"thicknesses_A": {"KTaO₃": 22.1, "PbTiO₃": 25.8}, "atoms_held": [1, 3, 6, 8, 11, 14, 17, 20, 23, 26, 29, 31, 34, 36, 39, 42, 45, 48, 51, 53, 56, 59, 63, 66, 70, 73, 76, 79, 82, 85, 89, 92, 95, 98, 102, 105, 108, 111, 115, 118], "structure_before_relaxing_A": {"symbols": ["O", "O", "O", "O", "O", "O", "O", "O", "O", "O", "O", "O", "O", "O", "O", "O", "O", "O", "O", "O", "O", "O", "O", "O", "O", "O", "O", "O", "O", "O", "O", "O", "O", "Ta", "Ta", "Ta", "Ta", "Ta", "Ta", "Ta", "Ta", "Ta", "Ta", "Ta", "K", "K", "K", "K", "K", "K", "K", "K", "K", "K", "K", "O", "O", "O", "O", "O", "O", "O", "O", "O", "O", "O", "O", "O", "O", "O", "O", "O", "O", "O", "O", "O", "O", "O", "O", "O", "O", "O", "O", "O", "O", "O", "O", "O", "O", "O", "O", "O", "O", "O", "Ti", "Ti", "Ti", "Ti", "Ti", "Ti", "Ti", "Ti", "Ti", "Ti", "Ti", "Ti", "Ti", "Pb", "Pb", "Pb", "Pb", "Pb", "Pb", "Pb", "Pb", "Pb", "Pb", "Pb", "Pb", "Pb"], "cell": [[5.524, 0.0, 0.0], [0.0, 5.524, 0.0], [0.0, -0.002184, 47.884802]], "positions": [[1.378832, 1.380978, 47.883907], [1.378832, 1.383162, 8.042561], [1.378832, 1.383162, 16.086017], [4.140832, 1.378838, 8.044352], [4.140832, 1.378838, 16.087808], [1.383168, 4.142978, 47.883907], [1.383168, 4.145162, 8.042561], [1.383168, 4.145162, 16.086017], [4.145168, 4.140838, 8.044352], [4.145168, 4.140838, 16.087808], [0.00083, 0.000186, 2.010864], [0.00083, 0.000186, 10.05432], [0.00083, 0.000186, 18.097776], [2.76117, 2.762186, 2.010864], [2.76117, 2.762186, 10.05432], [2.76117, 2.762186, 18.097776], [1.378832, 1.383162, 4.022624], [1.378832, 1.383162, 12.06608], [1.378832, 1.383162, 20.109536], [4.140832, 1.378838, 4.020832], [4.140832, 1.378838, 12.064288], [4.140832, 1.378838, 20.107744], [1.383168, 4.145162, 4.022624], [1.383168, 4.145162, 12.06608], [1.383168, 4.145162, 20.109536], [4.145168, 4.140838, 4.020832], [4.145168, 4.140838, 12.064288], [4.145168, 4.140838, 20.107744], [5.52317, -0.000186, 6.032592], [5.52317, -0.000186, 14.076048], [2.76283, 2.761814, 6.032592], [2.76283, 2.761814, 14.076048], [2.76283, 2.761814, 22.119504], [0.0, 0.0, -0.0], [0.0, 0.0, 8.043456], [0.0, 0.0, 16.086912], [2.762, 2.762, 8.043456], [2.762, 2.762, 16.086912], [0.0, 0.0, 4.021728], [0.0, 0.0, 12.065184], [0.0, 0.0, 20.10864], [2.762, 2.762, 4.021728], [2.762, 2.762, 12.065184], [2.762, 2.762, 20.10864], [2.761977, -3e-06, 2.010864], [2.761977, -3e-06, 10.05432], [2.761977, -3e-06, 18.097776], [2.3e-05, 2.761997, 2.010864], [2.3e-05, 2.761997, 10.05432], [2.3e-05, 2.761997, 18.097776], [2.762023, 3e-06, 6.032592], [2.762023, 3e-06, 14.076048], [5.523977, 2.762003, 6.032592], [5.523977, 2.762003, 14.076048], [5.523977, 2.762003, 22.119504], [1.275947, 1.485885, 24.098841], [1.275947, 1.485213, 32.026625], [1.275947, 1.484541, 39.954409], [4.037947, 1.275778, 24.104059], [4.037947, 1.275106, 32.031843], [4.037947, 1.274434, 39.959627], [4.037947, 1.275946, 0.002609], [1.486053, 4.247885, 24.098841], [1.486053, 4.247213, 32.026625], [1.486053, 4.246541, 39.954409], [4.248053, 4.037778, 24.104059], [4.248053, 4.037106, 32.031843], [4.248053, 4.036434, 39.959627], [4.248053, 4.037946, 0.002609], [0.004009, -0.000336, 26.083396], [0.004009, -0.001008, 34.01118], [0.004009, -0.00168, 41.938964], [2.757991, 2.761664, 26.083396], [2.757991, 2.760992, 34.01118], [2.757991, 2.76032, 41.938964], [1.486053, 1.275442, 28.067951], [1.486053, 1.27477, 35.995735], [1.486053, 1.274098, 43.923519], [4.248053, 1.485549, 28.062733], [4.248053, 1.484877, 35.990517], [4.248053, 1.484205, 43.918301], [1.275947, 4.037442, 28.067951], [1.275947, 4.03677, 35.995735], [1.275947, 4.036098, 43.923519], [4.037947, 4.247549, 28.062733], [4.037947, 4.246877, 35.990517], [4.037947, 4.246205, 43.918301], [5.519991, 0.0, 22.119504], [5.519991, -0.000672, 30.047288], [5.519991, -0.001344, 37.975072], [5.519991, -0.002016, 45.902856], [2.766009, 2.761328, 30.047288], [2.766009, 2.760656, 37.975072], [2.766009, 2.759984, 45.902856], [0.0, -0.000168, 24.10145], [0.0, -0.00084, 32.029234], [0.0, -0.001512, 39.957018], [2.762, 2.761832, 24.10145], [2.762, 2.76116, 32.029234], [2.762, 2.760488, 39.957018], [2.762, 2.762, 0.0], [0.0, -0.000504, 28.065342], [0.0, -0.001176, 35.993126], [0.0, -0.001848, 43.92091], [2.762, 2.761496, 28.065342], [2.762, 2.760824, 35.993126], [2.762, 2.760152, 43.92091], [2.761705, -0.000336, 26.083396], [2.761705, -0.001008, 34.01118], [2.761705, -0.00168, 41.938964], [0.000295, 2.761664, 26.083396], [0.000295, 2.760992, 34.01118], [0.000295, 2.76032, 41.938964], [2.762295, 0.0, 22.119504], [2.762295, -0.000672, 30.047288], [2.762295, -0.001344, 37.975072], [2.762295, -0.002016, 45.902856], [5.523705, 2.761328, 30.047288], [5.523705, 2.760656, 37.975072], [5.523705, 2.759984, 45.902856]]}, "structure_after_relaxing_A": {"symbols": ["O", "O", "O", "O", "O", "O", "O", "O", "O", "O", "O", "O", "O", "O", "O", "O", "O", "O", "O", "O", "O", "O", "O", "O", "O", "O", "O", "O", "O", "O", "O", "O", "O", "Ta", "Ta", "Ta", "Ta", "Ta", "Ta", "Ta", "Ta", "Ta", "Ta", "Ta", "K", "K", "K", "K", "K", "K", "K", "K", "K", "K", "K", "O", "O", "O", "O", "O", "O", "O", "O", "O", "O", "O", "O", "O", "O", "O", "O", "O", "O", "O", "O", "O", "O", "O", "O", "O", "O", "O", "O", "O", "O", "O", "O", "O", "O", "O", "O", "O", "O", "O", "Ti", "Ti", "Ti", "Ti", "Ti", "Ti", "Ti", "Ti", "Ti", "Ti", "Ti", "Ti", "Ti", "Pb", "Pb", "Pb", "Pb", "Pb", "Pb", "Pb", "Pb", "Pb", "Pb", "Pb", "Pb", "Pb"], "cell": [[5.524, 0.0, 0.0], [0.0, 5.524, 0.0], [0.0, -0.002184, 47.884802]], "positions": [[1.383407, 1.396892, 47.855734], [1.378832, 1.383162, 8.042561], [1.380807, 1.381055, 16.084781], [4.140832, 1.378838, 8.044352], [4.143006, 1.380867, 16.085464], [1.401485, 4.137625, 47.85565], [1.383168, 4.145162, 8.042561], [1.381005, 4.142873, 16.084738], [4.145168, 4.140838, 8.044352], [4.143175, 4.142689, 16.085521], [0.000782, 1.6e-05, 2.020761], [0.00083, 0.000186, 10.05432], [0.000338, -0.000167, 18.094539], [2.762181, 2.76299, 2.017745], [2.76117, 2.762186, 10.05432], [2.76164, 2.761813, 18.094546], [1.380255, 1.380575, 4.024692], [1.378832, 1.383162, 12.06608], [1.385517, 1.376302, 20.106362], [4.144506, 1.380742, 4.024052], [4.140832, 1.378838, 12.064288], [4.141431, 1.379234, 20.105225], [1.380328, 4.144465, 4.025188], [1.383168, 4.145162, 12.06608], [1.3826, 4.144415, 20.105862], [4.14398, 4.144765, 4.024484], [4.145168, 4.140838, 12.064288], [4.138529, 4.147303, 20.105639], [5.52353, 0.000279, 6.034965], [5.52317, -0.000186, 14.076048], [2.76274, 2.762079, 6.033709], [2.76283, 2.761814, 14.076048], [2.762522, 2.761811, 22.102728], [0.00043, 0.003884, 0.050502], [0.0, -0.0, 8.043456], [-1.4e-05, -0.00012, 16.089334], [2.762, 2.762, 8.043456], [2.762046, 2.761878, 16.089322], [0.000348, 0.000192, 4.043863], [0.0, 0.0, 12.065184], [3.4e-05, -0.000172, 20.112688], [2.762467, 2.762257, 4.01743], [2.762, 2.762, 12.065184], [2.762074, 2.761822, 20.112714], [2.762552, 0.001073, 1.9929], [2.761977, -3e-06, 10.05432], [2.762035, -0.000173, 18.094324], [0.000753, 2.762784, 1.992898], [2.3e-05, 2.761997, 10.05432], [8e-06, 2.761833, 18.095369], [2.762149, -2.5e-05, 6.035252], [2.762023, 3e-06, 14.076048], [5.524253, 2.762035, 6.03522], [5.523977, 2.762003, 14.076048], [5.524018, 2.76181, 22.179355], [1.387569, 1.374192, 24.11778], [1.275947, 1.485213, 32.026625], [1.265758, 1.488768, 39.951026], [4.10905, 1.346738, 24.115848], [4.037947, 1.275106, 32.031843], [4.033968, 1.264291, 39.955387], [4.121555, 1.378765, -0.028314], [1.415143, 4.176863, 24.114398], [1.486053, 4.247213, 32.026625], [1.490178, 4.257019, 39.951449], [4.136476, 4.149303, 24.119306], [4.248053, 4.037106, 32.031843], [4.258444, 4.032534, 39.955899], [4.144456, 4.119077, -0.028488], [0.001667, -0.000305, 26.088921], [0.004009, -0.001008, 34.01118], [0.003281, -0.001691, 41.937741], [2.760273, 2.761551, 26.088835], [2.757991, 2.760992, 34.01118], [2.759372, 2.758936, 41.917827], [1.482574, 1.279044, 28.071441], [1.486053, 1.27477, 35.995735], [1.483053, 1.269799, 43.915542], [4.248714, 1.486173, 28.061576], [4.248053, 1.484877, 35.990517], [4.24903, 1.476743, 43.913618], [1.275628, 4.03715, 28.064744], [1.275947, 4.03677, 35.995735], [1.274574, 4.037664, 43.914704], [4.041516, 4.244131, 28.068174], [4.037947, 4.246877, 35.990517], [4.043931, 4.24435, 43.912845], [5.523252, -0.000225, 22.102751], [5.520894, -0.000698, 30.047992], [5.519991, -0.001344, 37.975072], [5.524847, -0.005957, 45.900663], [2.765151, 2.7613, 30.0477], [2.766009, 2.760656, 37.975072], [2.763573, 2.754901, 45.871295], [0.000191, -0.000207, 24.112901], [0.0, -0.00084, 32.029234], [-0.000106, -0.00193, 39.935202], [2.761919, 2.761784, 24.113012], [2.762, 2.76116, 32.029234], [2.761783, 2.759925, 39.980485], [2.762592, 2.767819, 0.10852], [-3.2e-05, -0.000514, 28.06873], [0.0, -0.001176, 35.993126], [-0.000476, 0.003405, 43.875551], [2.762244, 2.761485, 28.068879], [2.762, 2.760824, 35.993126], [2.760842, 2.766257, 43.972745], [2.761993, -0.00033, 26.098947], [2.761705, -0.001008, 34.01118], [2.761343, 0.000173, 41.925302], [0.000181, 2.761655, 26.082249], [0.000295, 2.760992, 34.01118], [-0.000438, 2.762143, 41.925251], [2.762235, -0.000252, 22.337603], [2.762171, -0.000558, 30.056189], [2.762295, -0.001344, 37.975072], [2.760907, 0.01257, 45.863598], [5.523876, 2.761443, 30.048399], [5.523705, 2.760656, 37.975072], [5.522968, 2.769889, 45.863622]]}}, "run_times": ["r²SCAN relaxation of a strained layer in the DFT code, 4 runs (20 atoms): 23 to 89 s each on 16 vCPUs (AMD EPYC).", "r²SCAN bands and permittivity of a strained layer in the DFT code, 2 runs (20 atoms): 101 to 157 s each on 16 vCPUs (Intel Xeon).", "r²SCAN, HSE06, dielectric-dependent hybrid and spin–orbit levels of a strained layer in the DFT code, 2 runs (20 atoms): 142 to 190 s each on 16 vCPUs (AMD EPYC, Intel Xeon).", "r²SCAN relaxation of the superlattice (120 atoms): 542 s on 16 vCPUs (Intel Xeon)."]}